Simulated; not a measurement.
{"material": "amorphous Ti₀.₈Ta₀.₂O₂.₁ on InSb", "family": "amorphous insulators on silicon, germanium and other cubic channels", "design": {"channel": "InSb", "host": "Ti", "guest": "Ta", "share": 0.2, "nitrogen": 0}, "what": "one periodic stack of amorphous Ti₀.₈Ta₀.₂O₂.₁ and InSb(001), with two interfaces", "formula": "In48Ta12Ti48O138Sb40", "method": "A stack is periodic, with two abrupt interfaces on InSb(001), and has no native oxide, interlayer, hydrogen or fixed charge. Both of the channel's faces end in In. The insulator has just enough extra anions to take the electrons of the faces' cut bonds. The insulator was melted and quenched between the faces by the learned potential PET-MAD, with every mass set to 25 u, under restraints that keep the channel whole, its back bonds free of anions, the anions apart and the film unpolarised. Then r²SCAN relaxed it for up to about eight steps at one k-point, with the channel's inner planes held, and lined up the two sides by the potentials at their atoms. The insulator's edges are medians over 6 cells of the glass alone, which PET-MAD quenched and r²SCAN relaxed. They are from PBE0 with 1/ε∞ of exact exchange, in one snapshot of PET-MAD's zero-point and 300 K vibrations. The channel's edges are HSE06's at r²SCAN's lattice, with the valence edge raised as spin–orbit coupling raises r²SCAN's. The code is our DFT code, but for the channel's lattice and spin–orbit shift and the glass's ε∞, which are VASP's.", "check_against_measurements": {"summary": "This method failed its check, against internal photoemission from one group on 12 channels and photoemission from seven groups on silicon. Between channels, a change in the insulator's conduction edge over the channel's valence edge was 0.68 eV off (root mean square), where 0.5 was allowed and predicting no change gives 0.70. A change of insulator was 0.69 eV off for electrons, against 0.64, and 0.87 for holes, against 0.92. Without silica, both were about twice as far off as predicting no change. Against internal photoemission, the conduction edges of insulators other than silica lay 0.5 eV too low on silicon, on average, and 0.5 eV too high on germanium. Barriers for holes were 0.7 eV too high on average, and Al₂O₃'s and HfO₂'s on silicon 0.9 to 2.3 eV too high. Nine of the alloy channels weren't compared, SiGe among them. The channel's gap, which the barrier for electrons subtracts, is unchecked, as are the density, the permittivity and the bonds.", "properties": {}}, "caveats": ["The potential feels no long-range field, and it sets where the ions near the interface end up, and so the interface's dipole. Melting eight pairs again in r²SCAN moved their mean barriers by up to 0.7 eV, and the standard errors leave that out.", "A stack has a gap if r²SCAN gives it over 0.3 eV at its one k-point. The others are averaged in, and the mean is unsound if they are the majority.", "By our own rule, a cell is partly crystallised if its cations' strongest Bragg peak is over half a perfect crystal's. Glassy ones have 0.15 to 0.4 of it, and some lie between.", "The hybrid's gaps of these glasses can miss those of real films by about 2 eV either way. Silica's is 9.9 eV against a measured 8.9 (Afanas'ev and Stesmans, 2000)."], "caution": "Some of these results are doubtful; see the notes after them.", "this_stack": {"electron_barrier_ev": 1.81, "hole_barrier_ev": 3.038, "r2scan_gap_at_one_k_point_ev": 1.109}, "mean_of_all_stacks": {"electron_barrier_ev": 1.796, "hole_barrier_ev": 3.053, "percent_with_a_gap": 100.0}, "partly_crystallised": false, "strongest_bragg_peak_of_the_cations": 0.169, "mean_atom_of_the_channel_faces": {"bonds_to_insulator_anions": 2.438, "bonds_to_insulator_cations": 0.25, "bonds_along_the_face": 0.0, "share_with_under_four_bonds": 0.0}, "largest_force_left_ev_angstrom": 0.03, "quench_ps": 13.8, "structure_from_learned_potential": {"lattice_angstrom": [[13.113, 0.0, 0.0], [0.0, 13.113, 0.0], [0.0, 0.0, 35.232]], "sites_fractional": [["In", 0.0258, 0.9843, 0.46], ["In", 0.2167, 0.21, 0.4634], ["In", 0.9873, 0.4762, 0.4706], ["In", 0.2292, 0.7686, 0.4727], ["In", 0.5128, 0.029, 0.4609], ["In", 0.7683, 0.2756, 0.4531], ["In", 0.5139, 0.5486, 0.4536], ["In", 0.7299, 0.738, 0.4523], ["Sb", 0.119, 0.3687, 0.4199], ["Sb", 0.372, 0.1334, 0.4168], ["Sb", 0.1348, 0.8661, 0.4103], ["Sb", 0.3558, 0.6437, 0.4175], ["Sb", 0.6224, 0.389, 0.4146], ["Sb", 0.8891, 0.1249, 0.4191], ["Sb", 0.6172, 0.8853, 0.4149], ["Sb", 0.8851, 0.6206, 0.4206], ["In", 0.9997, 0.2518, 0.3707], ["In", 0.2561, 0.0043, 0.3701], ["In", 0.9956, 0.7448, 0.3704], ["In", 0.2488, 0.4986, 0.3737], ["In", 0.5037, 0.2556, 0.3712], ["In", 0.7553, 0.0066, 0.373], ["In", 0.4949, 0.7485, 0.3714], ["In", 0.7567, 0.5048, 0.3713], ["Sb", 0.125, 0.125, 0.3257], ["Sb", 0.375, 0.375, 0.3257], ["Sb", 0.125, 0.625, 0.3257], ["Sb", 0.375, 0.875, 0.3257], ["Sb", 0.625, 0.125, 0.3257], ["Sb", 0.875, 0.375, 0.3257], ["Sb", 0.625, 0.625, 0.3257], ["Sb", 0.875, 0.875, 0.3257], ["In", 0.0, 0.0, 0.2791], ["In", 0.25, 0.25, 0.2791], ["In", 0.0, 0.5, 0.2791], ["In", 0.25, 0.75, 0.2791], ["In", 0.5, 0.0, 0.2791], ["In", 0.75, 0.25, 0.2791], ["In", 0.5, 0.5, 0.2791], ["In", 0.75, 0.75, 0.2791], ["Sb", 0.125, 0.375, 0.2326], ["Sb", 0.375, 0.125, 0.2326], ["Sb", 0.125, 0.875, 0.2326], ["Sb", 0.375, 0.625, 0.2326], ["Sb", 0.625, 0.375, 0.2326], ["Sb", 0.875, 0.125, 0.2326], ["Sb", 0.625, 0.875, 0.2326], ["Sb", 0.875, 0.625, 0.2326], ["In", 0.0, 0.25, 0.1861], ["In", 0.25, 0.0, 0.1861], ["In", 0.0, 0.75, 0.1861], ["In", 0.25, 0.5, 0.1861], ["In", 0.5, 0.25, 0.1861], ["In", 0.75, 0.0, 0.1861], ["In", 0.5, 0.75, 0.1861], ["In", 0.75, 0.5, 0.1861], ["Sb", 0.125, 0.125, 0.1396], ["Sb", 0.375, 0.375, 0.1396], ["Sb", 0.125, 0.625, 0.1396], ["Sb", 0.375, 0.875, 0.1396], ["Sb", 0.625, 0.125, 0.1396], ["Sb", 0.875, 0.375, 0.1396], ["Sb", 0.625, 0.625, 0.1396], ["Sb", 0.875, 0.875, 0.1396], ["In", 0.9916, 0.0081, 0.0926], ["In", 0.2479, 0.2528, 0.0948], ["In", 0.9929, 0.5035, 0.0942], ["In", 0.2557, 0.748, 0.094], ["In", 0.5004, 0.9966, 0.0917], ["In", 0.7489, 0.2509, 0.0887], ["In", 0.501, 0.499, 0.0897], ["In", 0.7436, 0.756, 0.0953], ["Sb", 0.124, 0.3802, 0.0503], ["Sb", 0.3654, 0.1256, 0.048], ["Sb", 0.139, 0.8932, 0.0543], ["Sb", 0.3762, 0.6341, 0.0425], ["Sb", 0.6219, 0.3737, 0.0417], ["Sb", 0.8802, 0.1229, 0.0362], ["Sb", 0.6415, 0.8873, 0.046], ["Sb", 0.8642, 0.6286, 0.0519], ["In", 0.0332, 0.2485, 0.9965], ["In", 0.2143, 0.0405, 0.997], ["In", 0.0235, 0.746, 0.0202], ["In", 0.2092, 0.538, 0.0052], ["In", 0.4925, 0.2271, 0.9955], ["In", 0.7924, 0.9628, 0.9862], ["In", 0.5365, 0.7441, 0.0009], ["In", 0.7395, 0.5229, 0.9955], ["Ti", 0.1372, 0.1393, 0.9083], ["O", 0.7413, 0.8659, 0.885], ["O", 0.439, 0.1911, 0.6097], ["O", 0.3974, 0.1251, 0.8344], ["O", 0.1912, 0.7957, 0.8169], ["Ti", 0.2094, 0.7892, 0.8715], ["O", 0.0569, 0.56, 0.9166], ["Ti", 0.8058, 0.4344, 0.8349], ["O", 0.0696, 0.4467, 0.6038], ["Ti", 0.0776, 0.9731, 0.6105], ["O", 0.5296, 0.1682, 0.7111], ["O", 0.7912, 0.0067, 0.7837], ["Ti", 0.622, 0.2914, 0.7804], ["Ti", 0.4954, 0.8972, 0.7303], ["O", 0.4794, 0.4471, 0.4956], ["O", 0.0819, 0.6221, 0.9885], ["O", 0.5789, 0.3669, 0.7336], ["O", 0.218, 0.6884, 0.5679], ["Ti", 0.4495, 0.1225, 0.5644], ["Ti", 0.6117, 0.4188, 0.6858], ["Ti", 0.0469, 0.898, 0.9345], ["Ti", 0.7076, 0.7497, 0.7197], ["Ti", 0.1016, 0.9467, 0.738], ["O", 0.274, 0.0775, 0.9038], ["Ti", 0.7467, 0.6794, 0.8072], ["O", 0.1379, 0.4438, 0.822], ["O", 0.6704, 0.0108, 0.9529], ["Ti", 0.415, 0.3509, 0.7401], ["O", 0.2948, 0.8083, 0.914], ["O", 0.6176, 0.2455, 0.9614], ["O", 0.7965, 0.8551, 0.7212], ["O", 0.4351, 0.7376, 0.8622], ["Ti", 0.2677, 0.0032, 0.6781], ["Ti", 0.8415, 0.9814, 0.7347], ["O", 0.4204, 0.9078, 0.774], ["Ti", 0.2703, 0.7808, 0.6966], ["Ta", 0.4265, 0.8804, 0.5398], ["O", 0.7323, 0.0208, 0.5277], ["Ti", 0.9049, 0.0618, 0.8995], ["Ti", 0.2529, 0.795, 0.5939], ["O", 0.08, 0.0252, 0.5634], ["O", 0.4568, 0.0128, 0.5167], ["O", 0.8937, 0.5894, 0.6161], ["O", 0.0684, 0.6622, 0.6542], ["O", 0.9778, 0.0063, 0.7305], ["Ti", 0.1623, 0.3172, 0.8592], ["O", 0.0301, 0.6386, 0.7963], ["O", 0.6287, 0.1366, 0.4711], ["Ti", 0.3958, 0.5648, 0.6597], ["O", 0.06, 0.0237, 0.9025], ["Ti", 0.1725, 0.9843, 0.5281], ["O", 0.5571, 0.9534, 0.6841], ["O", 0.9709, 0.1902, 0.9094], ["O", 0.2075, 0.9762, 0.7718], ["Ti", 0.3985, 0.2679, 0.833], ["O", 0.3429, 0.1903, 0.5437], ["O", 0.3739, 0.28, 0.9618], ["O", 0.666, 0.6669, 0.9123], ["O", 0.8425, 0.408, 0.4816], ["Ti", 0.8098, 0.9061, 0.5227], ["O", 0.3497, 0.6533, 0.6996], ["Ti", 0.8447, 0.9133, 0.6168], ["O", 0.4563, 0.6249, 0.621], ["Ti", 0.1533, 0.5825, 0.5383], ["O", 0.825, 0.3014, 0.95], ["Ti", 0.291, 0.8849, 0.7914], ["O", 0.9103, 0.5878, 0.6951], ["O", 0.6869, 0.1839, 0.7565], ["O", 0.0215, 0.3668, 0.9536], ["O", 0.4478, 0.4658, 0.9344], ["Ti", 0.9272, 0.3212, 0.9148], ["O", 0.6178, 0.6482, 0.4776], ["Ti", 0.1853, 0.3968, 0.6373], ["O", 0.3646, 0.8912, 0.6972], ["Ta", 0.2847, 0.3336, 0.5519], ["O", 0.2973, 0.478, 0.6414], ["O", 0.7117, 0.9503, 0.6183], ["O", 0.8952, 0.7057, 0.9058], ["Ti", 0.3364, 0.6134, 0.7546], ["O", 0.0895, 0.8316, 0.6029], ["O", 0.3914, 0.7874, 0.5824], ["Ti", 0.6744, 0.1456, 0.5189], ["O", 0.7451, 0.7826, 0.5106], ["Ti", 0.5109, 0.4622, 0.5434], ["O", 0.4611, 0.925, 0.8948], ["O", 0.4819, 0.9884, 0.5889], ["O", 0.9527, 0.9961, 0.631], ["O", 0.4432, 0.6447, 0.782], ["O", 0.9908, 0.7863, 0.9629], ["O", 0.1511, 0.9297, 0.9623], ["O", 0.7539, 0.2623, 0.5145], ["O", 0.8959, 0.9278, 0.4857], ["O", 0.5688, 0.1754, 0.5489], ["Ti", 0.4263, 0.7878, 0.9135], ["Ti", 0.5751, 0.9545, 0.6287], ["Ti", 0.6632, 0.0707, 0.7883], ["O", 0.2335, 0.4517, 0.9553], ["Ti", 0.1322, 0.7177, 0.777], ["O", 0.2786, 0.7715, 0.7538], ["O", 0.0613, 0.8295, 0.7583], ["Ti", 0.2749, 0.2138, 0.7001], ["O", 0.7344, 0.4734, 0.6699], ["Ti", 0.0325, 0.4981, 0.7956], ["O", 0.2387, 0.4781, 0.5449], ["Ta", 0.7699, 0.7603, 0.9188], ["O", 0.754, 0.5591, 0.5274], ["Ta", 0.9987, 0.7137, 0.6153], ["O", 0.1662, 0.6346, 0.4921], ["Ti", 0.2446, 0.5369, 0.8415], ["O", 0.1953, 0.289, 0.6704], ["O", 0.7061, 0.375, 0.8044], ["O", 0.1457, 0.6658, 0.7227], ["O", 0.3604, 0.1118, 0.6728], ["O", 0.5962, 0.1046, 0.6489], ["O", 0.6107, 0.1837, 0.82], ["O", 0.7912, 0.5712, 0.8348], ["O", 0.0277, 0.4953, 0.5271], ["O", 0.3631, 0.4758, 0.7417], ["O", 0.231, 0.5997, 0.7889], ["O", 0.8309, 0.3782, 0.8812], ["Ti", 0.6252, 0.0734, 0.7023], ["O", 0.5093, 0.5054, 0.6792], ["O", 0.2066, 0.2828, 0.9103], ["O", 0.8989, 0.9863, 0.8554], ["Ti", 0.1158, 0.4403, 0.9227], ["O", 0.2104, 0.3095, 0.5951], ["O", 0.774, 0.1146, 0.8918], ["Ti", 0.9728, 0.501, 0.5784], ["O", 0.2349, 0.4467, 0.8839], ["O", 0.5909, 0.9999, 0.7513], ["O", 0.3991, 0.3041, 0.6874], ["O", 0.5047, 0.8536, 0.9558], ["O", 0.6376, 0.4018, 0.5504], ["Ti", 0.8093, 0.5859, 0.6605], ["O", 0.5513, 0.8196, 0.627], ["O", 0.1227, 0.1858, 0.8586], ["O", 0.6459, 0.275, 0.8852], ["O", 0.1262, 0.8777, 0.5033], ["Ta", 0.7701, 0.4157, 0.5312], ["O", 0.1082, 0.4694, 0.6735], ["O", 0.3791, 0.5258, 0.8356], ["O", 0.152, 0.0754, 0.4866], ["O", 0.0454, 0.4811, 0.7451], ["O", 0.4107, 0.3137, 0.8811], ["O", 0.7227, 0.6868, 0.6743], ["O", 0.1312, 0.1506, 0.9656], ["O", 0.4139, 0.3876, 0.5671], ["O", 0.0419, 0.3744, 0.8823], ["O", 0.7987, 0.8061, 0.8144], ["O", 0.0291, 0.6402, 0.5698], ["Ti", 0.7838, 0.9266, 0.8395], ["O", 0.2149, 0.3091, 0.5063], ["O", 0.614, 0.6824, 0.8181], ["O", 0.0932, 0.8218, 0.8929], ["O", 0.5462, 0.8035, 0.5416], ["O", 0.3627, 0.8237, 0.4977], ["O", 0.215, 0.6518, 0.867], ["O", 0.7651, 0.8111, 0.9677], ["O", 0.5507, 0.5479, 0.874], ["O", 0.2733, 0.3008, 0.8248], ["O", 0.8668, 0.5767, 0.9635], ["Ti", 0.9739, 0.6423, 0.9459], ["Ta", 0.4876, 0.6289, 0.836], ["O", 0.4585, 0.6671, 0.9363], ["O", 0.5727, 0.7864, 0.7299], ["O", 0.5848, 0.3182, 0.6526], ["O", 0.8643, 0.4079, 0.5696], ["O", 0.4627, 0.0702, 0.9724], ["O", 0.5274, 0.0929, 0.896], ["Ta", 0.3738, 0.0292, 0.8722], ["O", 0.1692, 0.889, 0.6962], ["O", 0.9213, 0.4247, 0.8081], ["O", 0.2748, 0.923, 0.5578], ["Ta", 0.0533, 0.5682, 0.7024], ["O", 0.304, 0.9273, 0.8453], ["Ta", 0.5613, 0.5616, 0.9289], ["O", 0.8871, 0.7894, 0.6352], ["Ta", 0.4904, 0.2088, 0.6587], ["Ti", 0.6943, 0.3187, 0.9318], ["Ti", 0.6618, 0.6689, 0.5327], ["O", 0.8763, 0.8905, 0.5681], ["O", 0.4752, 0.3154, 0.7901], ["Ta", 0.5379, 0.9948, 0.9402], ["O", 0.6685, 0.6958, 0.5829], ["O", 0.7674, 0.059, 0.7033], ["Ta", 0.3416, 0.3706, 0.9251], ["O", 0.1955, 0.088, 0.7075], ["O", 0.7473, 0.6608, 0.7557], ["Ti", 0.6461, 0.1438, 0.8718], ["O", 0.2001, 0.0016, 0.6326], ["O", 0.6652, 0.0106, 0.8374], ["Ti", 0.5287, 0.7197, 0.5925], ["O", 0.9056, 0.973, 0.9403], ["O", 0.6642, 0.4566, 0.9411], ["O", 0.6065, 0.6099, 0.9814], ["O", 0.3059, 0.2652, 0.7464], ["O", 0.5339, 0.6015, 0.5479], ["O", 0.2632, 0.7662, 0.6445]]}, "structure_after_r2scan": {"lattice_angstrom": [[13.113, 0.0, 0.0], [0.0, 13.113, 0.0], [0.0, 0.0, 35.232]], "sites_fractional": [["In", 0.0305, 0.9853, 0.4612], ["In", 0.2164, 0.2103, 0.4661], ["In", 0.9882, 0.4789, 0.4703], ["In", 0.2371, 0.7682, 0.4729], ["In", 0.5153, 0.0327, 0.4639], ["In", 0.7679, 0.2641, 0.4557], ["In", 0.5183, 0.5357, 0.4579], ["In", 0.7268, 0.7323, 0.4545], ["Sb", 0.1216, 0.3681, 0.4216], ["Sb", 0.3728, 0.1341, 0.4192], ["Sb", 0.1388, 0.8666, 0.4114], ["Sb", 0.3645, 0.6394, 0.4211], ["Sb", 0.6268, 0.3838, 0.4168], ["Sb", 0.8923, 0.1215, 0.4199], ["Sb", 0.6174, 0.8847, 0.418], ["Sb", 0.8851, 0.6226, 0.4211], ["In", 0.0012, 0.253, 0.3712], ["In", 0.2579, 0.0057, 0.3705], ["In", 0.9981, 0.7473, 0.3708], ["In", 0.2515, 0.5008, 0.3748], ["In", 0.5029, 0.2551, 0.3717], ["In", 0.7547, 0.0043, 0.3733], ["In", 0.4951, 0.7492, 0.3723], ["In", 0.7571, 0.5044, 0.3718], ["Sb", 0.125, 0.125, 0.3257], ["Sb", 0.375, 0.375, 0.3257], ["Sb", 0.125, 0.625, 0.3257], ["Sb", 0.375, 0.875, 0.3257], ["Sb", 0.625, 0.125, 0.3257], ["Sb", 0.875, 0.375, 0.3257], ["Sb", 0.625, 0.625, 0.3257], ["Sb", 0.875, 0.875, 0.3257], ["In", 0.0, 0.0, 0.2791], ["In", 0.25, 0.25, 0.2791], ["In", 0.0, 0.5, 0.2791], ["In", 0.25, 0.75, 0.2791], ["In", 0.5, 0.0, 0.2791], ["In", 0.75, 0.25, 0.2791], ["In", 0.5, 0.5, 0.2791], ["In", 0.75, 0.75, 0.2791], ["Sb", 0.125, 0.375, 0.2326], ["Sb", 0.375, 0.125, 0.2326], ["Sb", 0.125, 0.875, 0.2326], ["Sb", 0.375, 0.625, 0.2326], ["Sb", 0.625, 0.375, 0.2326], ["Sb", 0.875, 0.125, 0.2326], ["Sb", 0.625, 0.875, 0.2326], ["Sb", 0.875, 0.625, 0.2326], ["In", 0.0, 0.25, 0.1861], ["In", 0.25, 0.0, 0.1861], ["In", 0.0, 0.75, 0.1861], ["In", 0.25, 0.5, 0.1861], ["In", 0.5, 0.25, 0.1861], ["In", 0.75, 0.0, 0.1861], ["In", 0.5, 0.75, 0.1861], ["In", 0.75, 0.5, 0.1861], ["Sb", 0.125, 0.125, 0.1396], ["Sb", 0.375, 0.375, 0.1396], ["Sb", 0.125, 0.625, 0.1396], ["Sb", 0.375, 0.875, 0.1396], ["Sb", 0.625, 0.125, 0.1396], ["Sb", 0.875, 0.375, 0.1396], ["Sb", 0.625, 0.625, 0.1396], ["Sb", 0.875, 0.875, 0.1396], ["In", 0.9917, 0.0075, 0.0928], ["In", 0.2493, 0.2514, 0.0944], ["In", 0.9954, 0.5001, 0.0941], ["In", 0.2585, 0.7456, 0.094], ["In", 0.5015, 0.9951, 0.0918], ["In", 0.7491, 0.2494, 0.0887], ["In", 0.503, 0.4958, 0.0903], ["In", 0.7441, 0.7558, 0.0955], ["Sb", 0.122, 0.3736, 0.0489], ["Sb", 0.3625, 0.1186, 0.0479], ["Sb", 0.137, 0.8886, 0.0545], ["Sb", 0.3758, 0.6275, 0.0424], ["Sb", 0.622, 0.3697, 0.0412], ["Sb", 0.8791, 0.1173, 0.0353], ["Sb", 0.6398, 0.8827, 0.0451], ["Sb", 0.8652, 0.6264, 0.0523], ["In", 0.0317, 0.2387, 0.995], ["In", 0.2113, 0.0309, 0.9979], ["In", 0.0247, 0.7389, 0.0197], ["In", 0.2111, 0.5286, 0.0044], ["In", 0.4943, 0.2165, 0.997], ["In", 0.7959, 0.9537, 0.9861], ["In", 0.5358, 0.7333, 0.0017], ["In", 0.7448, 0.517, 0.9971], ["Ti", 0.1432, 0.1268, 0.9078], ["O", 0.744, 0.8556, 0.8848], ["O", 0.4323, 0.1801, 0.6109], ["O", 0.4042, 0.114, 0.8342], ["O", 0.1956, 0.7831, 0.8181], ["Ti", 0.2142, 0.7743, 0.8722], ["O", 0.0604, 0.5478, 0.9168], ["Ti", 0.8138, 0.4223, 0.831], ["O", 0.0808, 0.444, 0.6015], ["Ti", 0.0766, 0.9663, 0.612], ["O", 0.5225, 0.1648, 0.7125], ["O", 0.7932, 0.9963, 0.7831], ["Ti", 0.625, 0.2798, 0.7782], ["Ti", 0.4922, 0.8897, 0.7295], ["O", 0.4623, 0.4447, 0.5009], ["O", 0.0849, 0.6149, 0.9887], ["O", 0.5828, 0.3577, 0.7327], ["O", 0.2198, 0.6862, 0.5694], ["Ti", 0.4641, 0.126, 0.5639], ["Ti", 0.6145, 0.4107, 0.685], ["Ti", 0.0507, 0.887, 0.9336], ["Ti", 0.7021, 0.7375, 0.7186], ["Ti", 0.0981, 0.9334, 0.7407], ["O", 0.2796, 0.0661, 0.904], ["Ti", 0.7495, 0.6692, 0.8062], ["O", 0.146, 0.4308, 0.8213], ["O", 0.6765, 0.9982, 0.951], ["Ti", 0.4177, 0.3406, 0.7395], ["O", 0.2976, 0.7931, 0.9155], ["O", 0.6234, 0.2342, 0.964], ["O", 0.7921, 0.8412, 0.7217], ["O", 0.4371, 0.7251, 0.8636], ["Ti", 0.2658, 0.9973, 0.6807], ["Ti", 0.8389, 0.9686, 0.7337], ["O", 0.4211, 0.9021, 0.7744], ["Ti", 0.2663, 0.7699, 0.6978], ["Ta", 0.4284, 0.8833, 0.5434], ["O", 0.7442, 0.0096, 0.5292], ["Ti", 0.9114, 0.0475, 0.8977], ["Ti", 0.256, 0.7917, 0.5953], ["O", 0.0801, 0.0175, 0.5649], ["O", 0.4612, 0.0178, 0.5206], ["O", 0.8992, 0.5798, 0.6187], ["O", 0.0674, 0.662, 0.6558], ["O", 0.9752, 0.993, 0.7307], ["Ti", 0.1675, 0.3044, 0.8583], ["O", 0.0388, 0.6238, 0.7979], ["O", 0.6336, 0.1365, 0.4769], ["Ti", 0.4022, 0.5633, 0.6605], ["O", 0.0643, 0.0109, 0.901], ["Ti", 0.1752, 0.9784, 0.53], ["O", 0.5533, 0.9525, 0.6854], ["O", 0.9733, 0.1773, 0.9077], ["O", 0.2045, 0.9653, 0.7739], ["Ti", 0.4046, 0.2562, 0.8329], ["O", 0.3823, 0.2151, 0.5402], ["O", 0.3774, 0.2689, 0.9614], ["O", 0.6678, 0.6576, 0.9145], ["O", 0.8459, 0.4036, 0.4826], ["Ti", 0.8207, 0.8942, 0.5243], ["O", 0.3558, 0.648, 0.7014], ["Ti", 0.8457, 0.9056, 0.618], ["O", 0.461, 0.6273, 0.6231], ["Ti", 0.1554, 0.5824, 0.5385], ["O", 0.8283, 0.2907, 0.9473], ["Ti", 0.2933, 0.8761, 0.792], ["O", 0.9127, 0.5787, 0.699], ["O", 0.6834, 0.1691, 0.7536], ["O", 0.0232, 0.3536, 0.9516], ["O", 0.4503, 0.4552, 0.9353], ["Ti", 0.9304, 0.3086, 0.9116], ["O", 0.6267, 0.6327, 0.4826], ["Ti", 0.1911, 0.3942, 0.637], ["O", 0.3611, 0.8845, 0.6991], ["Ta", 0.3003, 0.3443, 0.5518], ["O", 0.299, 0.4784, 0.6445], ["O", 0.7156, 0.9495, 0.6195], ["O", 0.897, 0.6951, 0.9058], ["Ti", 0.3462, 0.6054, 0.7556], ["O", 0.0915, 0.8257, 0.605], ["O", 0.3946, 0.7869, 0.5855], ["Ti", 0.69, 0.1367, 0.5233], ["O", 0.7534, 0.7723, 0.5125], ["Ti", 0.5184, 0.459, 0.5459], ["O", 0.4623, 0.9132, 0.8961], ["O", 0.486, 0.9847, 0.5908], ["O", 0.9524, 0.9883, 0.6329], ["O", 0.4532, 0.6363, 0.7833], ["O", 0.994, 0.7772, 0.9626], ["O", 0.1539, 0.9202, 0.9613], ["O", 0.7739, 0.2489, 0.5177], ["O", 0.9099, 0.9165, 0.4889], ["O", 0.5943, 0.1648, 0.5582], ["Ti", 0.4295, 0.7757, 0.9147], ["Ti", 0.5777, 0.9522, 0.6299], ["Ti", 0.6653, 0.0574, 0.7882], ["O", 0.2355, 0.4397, 0.9548], ["Ti", 0.1378, 0.7065, 0.7778], ["O", 0.2827, 0.7607, 0.7559], ["O", 0.0595, 0.8163, 0.7614], ["Ti", 0.2719, 0.2084, 0.7004], ["O", 0.7414, 0.4587, 0.6712], ["Ti", 0.0422, 0.4845, 0.7938], ["O", 0.2499, 0.4831, 0.5439], ["Ta", 0.7728, 0.7507, 0.919], ["O", 0.7733, 0.5523, 0.5339], ["Ta", 0.9972, 0.7104, 0.6163], ["O", 0.1669, 0.6374, 0.4935], ["Ti", 0.2515, 0.5241, 0.8409], ["O", 0.1939, 0.2858, 0.6705], ["O", 0.7118, 0.3623, 0.8017], ["O", 0.151, 0.6614, 0.7225], ["O", 0.3577, 0.1065, 0.6745], ["O", 0.5965, 0.1023, 0.6511], ["O", 0.621, 0.1736, 0.8196], ["O", 0.7983, 0.5591, 0.8319], ["O", 0.0318, 0.4938, 0.527], ["O", 0.3712, 0.4676, 0.7433], ["O", 0.2388, 0.5895, 0.7892], ["O", 0.8376, 0.3661, 0.8768], ["Ti", 0.6229, 0.0726, 0.7045], ["O", 0.515, 0.502, 0.6804], ["O", 0.2093, 0.2695, 0.91], ["O", 0.9047, 0.9691, 0.854], ["Ti", 0.1191, 0.428, 0.9217], ["O", 0.2317, 0.312, 0.5953], ["O", 0.7797, 0.0991, 0.8889], ["Ti", 0.9775, 0.4953, 0.5785], ["O", 0.2397, 0.4325, 0.8834], ["O", 0.5893, 0.9905, 0.752], ["O", 0.3972, 0.2998, 0.6874], ["O", 0.5088, 0.843, 0.9566], ["O", 0.6442, 0.3916, 0.5446], ["Ti", 0.8148, 0.5724, 0.6626], ["O", 0.5577, 0.8167, 0.6295], ["O", 0.1274, 0.1731, 0.8583], ["O", 0.6501, 0.2608, 0.8866], ["O", 0.1327, 0.8713, 0.506], ["Ta", 0.7819, 0.4058, 0.5321], ["O", 0.102, 0.4642, 0.6708], ["O", 0.3864, 0.5132, 0.8358], ["O", 0.1552, 0.0722, 0.4895], ["O", 0.0615, 0.4721, 0.7437], ["O", 0.4157, 0.3026, 0.881], ["O", 0.7237, 0.6706, 0.6743], ["O", 0.1299, 0.1391, 0.9646], ["O", 0.4262, 0.3994, 0.5753], ["O", 0.0464, 0.3627, 0.8806], ["O", 0.8042, 0.7944, 0.8134], ["O", 0.0292, 0.637, 0.571], ["Ti", 0.7866, 0.9141, 0.8391], ["O", 0.2169, 0.2993, 0.5121], ["O", 0.6207, 0.6771, 0.8223], ["O", 0.0977, 0.805, 0.8934], ["O", 0.5462, 0.8038, 0.5445], ["O", 0.3641, 0.8327, 0.5005], ["O", 0.2215, 0.6367, 0.8678], ["O", 0.7714, 0.8012, 0.9678], ["O", 0.5553, 0.5373, 0.8755], ["O", 0.2793, 0.2874, 0.8244], ["O", 0.873, 0.5653, 0.9639], ["Ti", 0.9776, 0.6319, 0.9454], ["Ta", 0.4938, 0.6187, 0.8374], ["O", 0.4618, 0.657, 0.9394], ["O", 0.5685, 0.7776, 0.7283], ["O", 0.5815, 0.3124, 0.6519], ["O", 0.8744, 0.3959, 0.5714], ["O", 0.4727, 0.0599, 0.9737], ["O", 0.5316, 0.0796, 0.8951], ["Ta", 0.3796, 0.0186, 0.8721], ["O", 0.1673, 0.8801, 0.6993], ["O", 0.9297, 0.4104, 0.8045], ["O", 0.2768, 0.9223, 0.5621], ["Ta", 0.0568, 0.5628, 0.7016], ["O", 0.3097, 0.9152, 0.8459], ["Ta", 0.5647, 0.5511, 0.9306], ["O", 0.885, 0.7823, 0.6379], ["Ta", 0.4872, 0.2027, 0.6588], ["Ti", 0.695, 0.3077, 0.933], ["Ti", 0.6779, 0.6564, 0.5358], ["O", 0.8841, 0.8756, 0.5703], ["O", 0.4808, 0.3019, 0.7894], ["Ta", 0.5427, 0.9837, 0.9403], ["O", 0.6779, 0.7009, 0.5846], ["O", 0.7655, 0.0461, 0.7029], ["Ta", 0.3455, 0.3598, 0.925], ["O", 0.195, 0.084, 0.7096], ["O", 0.7378, 0.6488, 0.7553], ["Ti", 0.6515, 0.1313, 0.871], ["O", 0.1973, 0.9944, 0.6357], ["O", 0.6649, 0.9953, 0.8364], ["Ti", 0.537, 0.7201, 0.593], ["O", 0.9099, 0.9631, 0.9396], ["O", 0.6669, 0.4465, 0.9426], ["O", 0.609, 0.5992, 0.9833], ["O", 0.3067, 0.2588, 0.7468], ["O", 0.5481, 0.5963, 0.5524], ["O", 0.2631, 0.759, 0.6465]]}, "definitions": "The barrier for holes is the channel's valence edge less the insulator's, and that for electrons is the insulator's conduction edge less the channel's. By our own rule, the glass's valence edge passes over one filled level for every 20 anions, which in oxides usually puts it 0.2 to 0.7 eV under the highest, and with nitrogen can put it further. Its conduction edge passes over up to as many empty levels that are spread over fewer than ten atoms.", "notes_on_the_results": {"caveats": ["The channel has next to no gap in this calculation, and any that the real one has would lower the barrier for electrons."]}, "run_times": ["r²SCAN and HSE06 on the channel's crystal in our DFT code (8 atoms): 59 s on 16 vCPUs (AMD EPYC).", "melt, quench and vibrations of the glass with PET-MAD, 6 runs (93 atoms): 1,829 to 2,070 s each on 4 vCPUs (AMD EPYC).", "r²SCAN relaxation of the glass in our DFT code, 6 runs (93 atoms): 192 to 493 s each on 16 vCPUs (AMD EPYC, Intel Xeon).", "levels of the glass in our DFT code, once with HSE06 and twice with dielectric-dependent PBE0, 6 runs (93 atoms): 245 to 669 s each on 16 vCPUs (AMD EPYC, Intel Xeon).", "melt and quench of the insulator on the channel with PET-MAD, 10 runs (286 atoms): 699 to 1,769 s each on 16 vCPUs (AMD EPYC, Intel Xeon).", "r²SCAN relaxation of the stack in our DFT code, 10 runs (286 atoms): 529 to 2,100 s each on 16 vCPUs (AMD EPYC, Intel Xeon)."]}